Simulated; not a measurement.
{"formula": "BaPuCl5", "space_group": "C2/c", "property": "relaxed structure and formation energy", "method": {"name": "r²SCAN+U (U = 1 eV on Pu)", "program": "dft", "known_error": "On 18 oxides and halides of Np and Pu in our tests, each left out of the fit of its elements' energies, it missed measured formation enthalpies by 0.04 eV per atom on average, but, partly against estimated enthalpies, it put some halides 0.05 to 0.27 too low."}, "notes": ["A learned potential took the relaxation's first steps, and DFT finished it. No distortion of lower symmetry was looked for, except any that an order of spins or orbitals brings, so the crystal may be unstable against one.", "The values with spin–orbit coupling rest on a further run, with no atom moved and the spins started along c. All the others leave it out.", "The hull is built from a list of measured and predicted phases of these elements, in the same method. Most of those were relaxed by a learned potential and then loosely by DFT, which in a few left the potential's cell as it was.", "The energies of the metals with a U, and of O₂, F₂ and Cl₂, each have a shift that is fitted to measured formation enthalpies.", "The density takes Pu's mass number as 244.", "A label such as Cl1 counts that element's sites, in the structure's order.", "The formation energy is relative to bcc Ba, Pu's fitted energy and Cl₂'s fitted energy.", "Our list of phases has no other structure of this formula, so none was compared.", "The moments on plutonium are the spins alone, without the orbital moment, which opposes the spin and is usually as large or larger. The real moments on plutonium, and their order, may be quite different, or they may vanish. With five 5f electrons plutonium's real moment is about 1 μB at most, and with six it is zero, so a larger spin here doesn't mean a larger real moment.", "Plutonium has no stable isotope, so this crystal is radioactive.", "The formation energy isn't corrected for spin–orbit coupling.", "In our tests on NpO₂ and PuO₂, the gap in r²SCAN+U was 0.9 to 1.4 eV too narrow (against the measured gaps in McCleskey et al., J. Appl. Phys. 113, 013515, 2013).", "With spin–orbit coupling a gap in r²SCAN+U is usually too narrow, so it needn't be nearer the real one than the gap without.", "r²SCAN+U can choose the wrong magnetic order, or give one to a crystal that really has none."], "caution": "Some of these results are doubtful; see the notes after them.", "values": {"formation_energy_eV_per_atom": -2.579, "energy_above_hull_meV_per_atom": 86, "band_gap_eV": 1.91, "gap_is_direct": true, "least_direct_gap_eV": 1.91, "density_g_per_cm3": 3.49, "volume_Å3_per_atom": 37.98, "magnetic_order": "ferromagnetic", "kind_of_order_is_decided_in_this_method": false, "net_moment_μB_per_formula_unit": 5.0, "band_gap_with_spin_orbit_eV": 1.79, "dimensions_of_bonding": 3, "is_polar": false, "nearest_neighbours_Å": {"Pu–Cl": 2.67, "Ba–Cl": 3.02}, "neighbours": {"Ba": "7 Cl at 3.02 to 3.29 Å [distorted BaCl₇ pentagonal bipyramid]", "Pu": "6 Cl (2 at 2.67, 2 at 2.74 and 2 at 2.77 Å) [PuCl₆ octahedron, angles 80 to 100°]", "Cl1": "2 Pu at 2.77 Å (146° apart) and 1 Ba at 3.19 Å", "Cl2": "1 Pu at 2.74 Å and 2 Ba at 3.15 and 3.29 Å", "Cl3": "1 Pu at 2.67 Å and 1 Ba at 3.02 Å"}, "lowest_mixture_of_other_formulas": [{"formula": "PuCl3", "space_group": "P6_3/m", "share_of_atoms": 0.571, "formation_energy_eV_per_atom": -2.461, "structure_is_from": "the Materials Project"}, {"formula": "BaCl2", "space_group": "Fm-3m", "share_of_atoms": 0.429, "formation_energy_eV_per_atom": -2.935, "structure_is_from": "the Materials Project"}], "energy_above_that_mixture_meV_per_atom": 86}, "structure": {"cell": {"a": 12.506, "b": 8.861, "c": 10.587, "beta": 114.99}, "sites": [["Ba", "4e", 0, 0.4523, 0.25], ["Pu", "4a", 0, 0, 0], ["Cl", "4e", 0, 0.0926, 0.25], ["Cl", "8f", 0.0246, 0.3048, 0.9782], ["Cl", "8f", 0.2335, 0.0409, 0.6248]], "relaxed_in": "r²SCAN+U (U = 1 eV on Pu)", "before_relaxation": {"source": "a calculated one from the Alexandria database", "space_group": "C2/c", "cell": {"a": 12.537, "b": 8.926, "c": 10.591, "beta": 114.71}, "sites": [["Ba", "4e", 0, 0.4492, 0.25], ["Pu", "4a", 0, 0, 0], ["Cl", "4e", 0, 0.0866, 0.25], ["Cl", "8f", 0.0162, 0.3032, 0.9742], ["Cl", "8f", 0.2326, 0.0301, 0.6195]]}}, "notes_on_the_results": {"notes": ["Through its 7 Cl, Ba shares edges with 2 Ba and 2 Pu, and corners with 4 Pu. Through its 6 Cl, Pu shares edges with 2 Ba, and corners with 4 Ba and 2 Pu (Pu–Cl–Pu 146°).", "The BaCl₂ in the mixture lies 4 meV per atom below its usual form, which is in space group Pnma (COD 1528836).", "The magnetic order is undecided, since the lowest states are too close to rank with confidence.", "Occupations of the f shells' natural orbitals, out of 1 for each spin, with U = 1 eV on Pu: Pu, majority 1.00, 0.99 × 4, 0.08, 0.06 and minority 0.05, 0.04, 0.03, 0.02, 0.01 × 2, 0.00. These 5f orbitals are found without spin–orbit coupling, which would mix them, so the real states are combinations of them.", "The electrons with a U may settle in several states, and this is the lowest that a search found in this cell.", "The band gap is direct, at the zone-boundary point k = (0.5, 0.5, 0). Both edges of the gap belong to the majority spin. The valence bands are as high at Γ, to within 0.01 eV. Here k is in the reciprocal axes of the conventional cell."]}, "run_times": {"relaxation_and_ground_state": ["The learned potential PET-OMat, first guess at the structure, which DFT may not use (14 atoms): 8 s on 4 vCPUs (Intel Xeon).", "r²SCAN+U single point, 8 runs (14 atoms, spin-polarised): from 50 s (15 k-points, light settings) to 2.7 min (30 k-points, light settings) on 4 vCPUs (Intel Xeon), summing to 12 min.", "r²SCAN+U single point, 6 runs (spin-polarised, light settings): from 24 s (14 atoms, 36 k-points) to 90 s (28 atoms, 9 k-points) on 16 vCPUs (Intel Xeon), summing to 5.3 min.", "r²SCAN+U search for the lowest filling of the orbitals, 2 runs (14 atoms, 9 k-points, spin-polarised, light settings): 65 s to 2.3 min each on 4 vCPUs (Intel Xeon).", "r²SCAN+U relaxation, 5 runs (spin-polarised): from 2.9 min (14 atoms, 75 k-points, 2 steps) to 9.4 min (28 atoms, 48 k-points, 2 steps) on 16 vCPUs (Intel Xeon), summing to 29 min.", "r²SCAN+U single point with band energies, 3 runs (14 atoms, spin-polarised): from 47 s (15 k-points, bands at 17 k-points) to 1.7 min (96 k-points, bands at 42 k-points) on 16 vCPUs (Intel Xeon), summing to 3.9 min.", "r²SCAN+U+SOC single point with band energies, 2 runs (14 atoms, 15 k-points): 3.6 min (bands at 17 k-points) and 24 min (with a search for the band edges over many further k-points) on 16 vCPUs (Intel Xeon).", "Together these used 19 vCPU-hours."]}}